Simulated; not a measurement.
{"formula": "BaRh2GaGe", "space_group": "I4mm", "property": "surface energy and work function", "of": {"face": "(1 0 1)", "terminations": ["half a plane of Ba, with Rh at 0.99 Å and Ga at 1.41 Å beneath it as cut", "half a plane of Ba, with Rh at 1.02 Å and Ge at 1.42 Å beneath it as cut"]}, "method": {"name": "r²SCAN on a slab", "program": "dft", "known_error": "In our r²SCAN tests, work functions were 0.2 eV too low on average and up to 0.7 (37 faces of 16 crystals), and five elements' mean surface energies within 21% of measurement; compounds' are untested."}, "notes": ["The surface stress is rough: in our test on one face of a metal, it went from 0.8 to 1.9 N/m with the mesh and the thickness.", "The cut leaves half of one plane on each side, and a face that ends in a whole plane can have very different values.", "The cut breaks 15.2 Ba–Rh (3.54 to 3.61 Å), 7.6 Ba–Ga (3.49 Å), 7.6 Ba–Ge (3.48 Å), 7.6 Rh–Rh (3.04 Å), 3.8 Rh–Ga (2.46 Å) and 3.8 Rh–Ge (2.43 Å) bonds per nm², for the two new faces together.", "The slab's two sides differ, so its energy and stress are their means, and any pair of numbers is in the order of the terminations.", "The slab is bare and stoichiometric. A learned potential (PET-OMat) chose its cut and starting positions, from which r²SCAN relaxed it, with its middle held. A reconstruction may have been missed, and no other thickness was tried."], "values": {"mean_surface_energy_J_per_m2": 1.34, "work_function_eV": [2.49, 2.57], "mean_tensile_surface_stress_averaged_over_directions_N_per_m": 0.8, "outer_atoms_move_out_from_slab_middle_A": [{"Ba": -0.07}, {"Ba": -0.1}]}, "structure": {"cell": {"a": 4.294, "c": 11.458}, "sites": [["Ba", "2a", 0, 0, 0], ["Rh", "4b", 0, 0.5, 0.2462], ["Ga", "2a", 0, 0, 0.3505], ["Ge", "2a", 0, 0, 0.6475]], "relaxed_in": "r²SCAN", "starting_structure": "a calculated one from the Open Quantum Materials Database", "slab": {"atoms": 40, "thickness_A": 16.1, "surface_cell": {"a": 6.48, "b": 8.59, "gamma": 70.7}}}, "ground_state": {"method": "r²SCAN", "program": "dft", "energy_above_hull_meV_per_atom": 10, "magnetic_order": "none"}, "notes_on_the_results": {"notes": ["Another cut of this face gives 1.24 J/m², as the mean of its two sides."]}, "run_times": {"this_property": ["The learned potential PET-OMat, first guess at the structure, which DFT may not use (5 atoms): 9 s on 4 vCPUs (Intel Xeon).", "The learned potential PET-OMat, screening and relaxations of candidate slabs, 3 runs (at most 112 atoms): from 32 s (1 face) to 2.4 min (12 faces) on 16 vCPUs, summing to 3.8 min.", "r²SCAN relaxation in a fixed cell, 4 runs (cell with vacuum): from 44 s (30 atoms, 36 k-points, 4 steps) to 2.0 min (40 atoms, 30 k-points, 5 steps) on 16 vCPUs (AMD EPYC), summing to 4.5 min.", "r²SCAN single point, 6 runs: from 28 s (10 atoms, 972 k-points) to 2.0 min (40 atoms, 63 k-points, cell with vacuum) on 16 vCPUs (AMD EPYC), summing to 6.1 min.", "r²SCAN single point, 2 runs (5 atoms): 81 s (2,873 k-points) and 1.9 min (2,093 k-points) on 4 vCPUs (AMD EPYC).", "Together these used 4.1 vCPU-hours.", "These runs were for 4 cuts of its faces together."]}}